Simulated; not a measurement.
{"material": "amorphous Al₂O₃ on monolayer WS₂", "family": "amorphous insulators on monolayer channels", "design": {"channel": "WS2", "host": "Al", "guest": null, "share": 0.3, "nitrogen": 0}, "what": "one periodic stack of amorphous Al₂O₃ and monolayer WS₂, with two interfaces", "formula": "Al54W12H8O85S24", "method": "A stack is periodic, with one perfect trigonal prismatic sheet of 12 formula units between the two faces of a film of the insulator. The film was melted and quenched alone by the learned potential PET-MAD, with every mass set to 25 u, and four hydrogens on each face, which extra anions balance (two H₂O in an oxide). Restraints kept it within 21 Å, the anions apart, and each hydrogen on an anion near its face. That potential, with D3's dispersion, laid the sheet on the film and set the stack's height. Then r²SCAN+rVV10 relaxed its atoms for up to about eight steps at Γ, and r²SCAN at one other k-point lined up the sheet and the film's middle by the potentials at their atoms. The insulator's edges are medians over 6 cells of the glass alone, which PET-MAD quenched and r²SCAN relaxed. They are from PBE0 with 1/ε∞ of exact exchange, in one snapshot of PET-MAD's zero-point and 300 K vibrations. The sheet is cut from the 2H crystal, as r²SCAN+rVV10 relaxes that. Its edges are the free sheet's in HSE06, each moved as spin–orbit coupling moves r²SCAN's. The code is our DFT code, but for the crystal, the spin–orbit shifts and the glass's ε∞, which are VASP's.", "check_against_measurements": {"summary": "This method failed its check, against 20 barriers for holes by photoemission on MoS₂ and WS₂ of one or more layers. A change of insulator was 1.31 eV off (root mean square), where 0.5 was allowed and predicting no change gives 1.28. The values were 1.0 eV off, and the worst, one each of TiO₂ and ZnO, 2.5 eV. Three changes of channel on silica were 0.95 eV off, against 0.57. Six conduction edges by internal photoemission were from 0.4 eV too low to 1.4 eV too high. These figures are from before hydrogen was tethered to the anions in the melt. The channel's gap, which the barrier for electrons subtracts, is unchecked, as are the density, the permittivity and the bonds.", "properties": {}}, "caveats": ["The barriers rest on the dipoles of the film's faces, which the potential and the assumed amount of hydrogen set, and the standard errors leave that out. The potential feels no long-range field, and nothing keeps a film unpolarised. So a stack's barriers are for the film's middle, between faces whose own can differ by 2 eV. An insulator that is grown on a sheet may meet it quite differently, and its screening of the sheet's gap isn't included.", "A stack has a gap if r²SCAN gives it over 0.3 eV at its one k-point. The others are averaged in, and the mean is unsound if they are the majority.", "By our own rule, a cell is partly crystallised if its cations' strongest Bragg peak is over half a perfect crystal's. Glassy ones have 0.15 to 0.4 of it, and some lie between.", "The hybrid's gaps of these glasses can miss those of real films by about 2 eV either way. Silica's is 9.9 eV against a measured 8.9 (Afanas'ev and Stesmans, 2000).", "The quick quench leaves defects in some films, such as molecules of water, or silicon with under four anions."], "against_photoemission": "In this design's mean, the barrier for holes is 0.54 eV above one group's measured value.", "this_stack": {"electron_barrier_ev": 1.568, "hole_barrier_ev": 3.592, "r2scan_gap_at_one_k_point_ev": 2.434}, "mean_of_all_stacks": {"electron_barrier_ev": 1.828, "hole_barrier_ev": 3.332, "percent_with_a_gap": 100.0}, "partly_crystallised": false, "strongest_bragg_peak_of_the_cations": 0.222, "closest_pair_across_without_hydrogen": {"atoms": "S–O", "angstrom": 2.81}, "hydrogens_on_no_anion": 0, "quench_ps": 14.1, "structure_from_learned_potential": {"lattice_angstrom": [[10.97, 0.0, 0.0], [-5.485, 9.5, 0.0], [0.0, 0.0, 25.288]], "sites_fractional": [["W", 0.1722, 0.6806, 0.0694], ["S", 0.8389, 0.3482, 0.008], ["S", 0.8401, 0.3477, 0.1307], ["W", 0.3387, 0.0135, 0.0689], ["S", 0.0046, 0.6798, 0.0078], ["S", 0.006, 0.6821, 0.1308], ["W", 0.172, 0.1795, 0.0695], ["S", 0.8371, 0.8453, 0.0085], ["S", 0.8404, 0.8485, 0.1323], ["W", 0.3389, 0.5132, 0.0695], ["S", 0.0051, 0.1797, 0.0077], ["S", 0.0057, 0.1807, 0.1315], ["W", 0.5052, 0.8471, 0.0699], ["S", 0.1722, 0.5137, 0.0077], ["S", 0.1725, 0.5134, 0.1307], ["W", 0.5051, 0.3467, 0.0702], ["S", 0.172, 0.0133, 0.0073], ["S", 0.1732, 0.0139, 0.1313], ["W", 0.6721, 0.6815, 0.0714], ["S", 0.3397, 0.3468, 0.008], ["S", 0.3382, 0.3465, 0.1316], ["W", 0.8387, 0.0133, 0.07], ["S", 0.5068, 0.6805, 0.0086], ["S", 0.5035, 0.6803, 0.1321], ["W", 0.6721, 0.1803, 0.0694], ["S", 0.3389, 0.8463, 0.0076], ["S", 0.3379, 0.8471, 0.1313], ["W", 0.839, 0.5147, 0.0701], ["S", 0.5068, 0.1822, 0.0074], ["S", 0.5053, 0.1795, 0.131], ["W", 0.0058, 0.8479, 0.0695], ["S", 0.6715, 0.5163, 0.0105], ["S", 0.6721, 0.5129, 0.1327], ["W", 0.006, 0.3467, 0.0693], ["S", 0.6723, 0.0135, 0.008], ["S", 0.672, 0.0148, 0.1316], ["O", 0.1626, 0.853, 0.5729], ["O", 0.6727, 0.8917, 0.6357], ["O", 0.552, 0.0318, 0.392], ["O", 0.4994, 0.5675, 0.4604], ["Al", 0.7599, 0.8547, 0.5896], ["Al", 0.4031, 0.5493, 0.308], ["Al", 0.6113, 0.2214, 0.3698], ["O", 0.8235, 0.0869, 0.432], ["Al", 0.3017, 0.1259, 0.7061], ["O", 0.4791, 0.2363, 0.6834], ["O", 0.2408, 0.4829, 0.2683], ["Al", 0.8927, 0.1589, 0.5571], ["Al", 0.566, 0.4193, 0.6695], ["O", 0.5377, 0.6919, 0.2744], ["O", 0.4825, 0.4396, 0.6114], ["O", 0.8464, 0.6524, 0.549], ["Al", 0.0972, 0.1019, 0.8492], ["O", 0.7683, 0.0287, 0.2675], ["O", 0.7326, 0.5134, 0.7037], ["Al", 0.3881, 0.9626, 0.3316], ["O", 0.997, 0.9276, 0.8313], ["Al", 0.2335, 0.2325, 0.4805], ["O", 0.1902, 0.4006, 0.6204], ["Al", 0.6674, 0.5694, 0.7607], ["O", 0.9323, 0.3831, 0.4207], ["O", 0.307, 0.3223, 0.4203], ["O", 0.9554, 0.1537, 0.6222], ["Al", 0.6511, 0.5125, 0.3277], ["O", 0.958, 0.9177, 0.3638], ["O", 0.4871, 0.9279, 0.2887], ["Al", 0.137, 0.7318, 0.3606], ["O", 0.533, 0.2137, 0.8613], ["O", 0.2927, 0.8543, 0.4935], ["O", 0.7895, 0.5154, 0.4497], ["Al", 0.0889, 0.2245, 0.7549], ["O", 0.417, 0.1018, 0.7646], ["O", 0.5035, 0.4928, 0.7189], ["O", 0.2727, 0.6246, 0.5628], ["O", 0.756, 0.4964, 0.8041], ["Al", 0.195, 0.9362, 0.5095], ["Al", 0.6469, 0.5254, 0.5653], ["Al", 0.911, 0.8746, 0.7656], ["O", 0.7346, 0.1553, 0.558], ["O", 0.9717, 0.5256, 0.7228], ["Al", 0.5593, 0.9504, 0.6506], ["O", 0.1851, 0.8705, 0.3113], ["O", 0.5411, 0.8483, 0.4613], ["Al", 0.3287, 0.8992, 0.7501], ["O", 0.2178, 0.9313, 0.7038], ["Al", 0.3372, 0.5004, 0.4266], ["Al", 0.7054, 0.2699, 0.6044], ["O", 0.2172, 0.7068, 0.7412], ["O", 0.528, 0.2939, 0.419], ["O", 0.0632, 0.1105, 0.4562], ["Al", 0.4241, 0.9194, 0.4439], ["Al", 0.7757, 0.7806, 0.3721], ["Al", 0.8427, 0.4183, 0.773], ["O", 0.6762, 0.8655, 0.3559], ["O", 0.8513, 0.9861, 0.5366], ["O", 0.2071, 0.1161, 0.3553], ["Al", 0.5718, 0.152, 0.7176], ["O", 0.9984, 0.6911, 0.4044], ["O", 0.2086, 0.156, 0.647], ["Al", 0.0734, 0.8131, 0.8281], ["O", 0.9977, 0.4421, 0.8099], ["Al", 0.9323, 0.6617, 0.4819], ["O", 0.5213, 0.0812, 0.4829], ["Al", 0.0178, 0.0489, 0.6533], ["Al", 0.0667, 0.4729, 0.2775], ["O", 0.486, 0.9487, 0.7138], ["O", 0.6697, 0.2554, 0.2401], ["O", 0.3412, 0.5718, 0.3669], ["Al", 0.8863, 0.2256, 0.3877], ["O", 0.9272, 0.8843, 0.618], ["O", 0.0089, 0.6931, 0.8784], ["Al", 0.0569, 0.0971, 0.3867], ["O", 0.0023, 0.1945, 0.3491], ["O", 0.6989, 0.4548, 0.911], ["Al", 0.0193, 0.3279, 0.6485], ["O", 0.7207, 0.2538, 0.7539], ["Al", 0.8622, 0.5046, 0.6636], ["Al", 0.034, 0.4494, 0.4793], ["O", 0.7686, 0.6832, 0.3], ["Al", 0.9571, 0.1297, 0.2795], ["O", 0.2595, 0.1383, 0.8662], ["Al", 0.0991, 0.9695, 0.312], ["O", 0.9521, 0.2891, 0.2631], ["O", 0.0451, 0.0429, 0.264], ["Al", 0.8873, 0.5075, 0.3893], ["O", 0.6449, 0.7023, 0.5508], ["O", 0.0461, 0.3311, 0.716], ["O", 0.9898, 0.0352, 0.7239], ["O", 0.0465, 0.5606, 0.2251], ["O", 0.0461, 0.5529, 0.3359], ["O", 0.45, 0.9081, 0.5888], ["O", 0.0103, 0.3281, 0.5323], ["O", 0.0403, 0.5982, 0.5022], ["O", 0.7098, 0.4385, 0.6137], ["O", 0.5346, 0.1998, 0.5675], ["O", 0.7574, 0.2072, 0.3424], ["O", 0.7393, 0.7498, 0.7639], ["O", 0.0353, 0.1989, 0.8207], ["O", 0.8918, 0.3744, 0.6309], ["O", 0.2614, 0.9027, 0.8199], ["O", 0.2516, 0.4662, 0.7765], ["O", 0.9938, 0.681, 0.649], ["O", 0.3065, 0.8406, 0.3879], ["Al", 0.4956, 0.2258, 0.5002], ["O", 0.6641, 0.5992, 0.3871], ["Al", 0.6197, 0.407, 0.8502], ["O", 0.6423, 0.1376, 0.6536], ["O", 0.4621, 0.4159, 0.3209], ["Al", 0.9833, 0.7661, 0.593], ["Al", 0.3775, 0.4188, 0.7691], ["Al", 0.1286, 0.5115, 0.7541], ["Al", 0.7604, 0.1896, 0.2722], ["Al", 0.3643, 0.0913, 0.8313], ["Al", 0.6059, 0.8699, 0.2912], ["O", 0.3009, 0.1199, 0.4965], ["O", 0.7308, 0.4155, 0.3479], ["Al", 0.2813, 0.7806, 0.5586], ["Al", 0.0818, 0.734, 0.7114], ["Al", 0.6134, 0.483, 0.444], ["Al", 0.661, 0.9579, 0.4097], ["Al", 0.5519, 0.0551, 0.5485], ["Al", 0.2019, 0.4493, 0.549], ["O", 0.2587, 0.3181, 0.5407], ["Al", 0.603, 0.7348, 0.4853], ["O", 0.5108, 0.4531, 0.8158], ["Al", 0.9173, 0.9491, 0.4791], ["O", 0.4487, 0.1497, 0.3349], ["O", 0.5701, 0.411, 0.5102], ["O", 0.9995, 0.7729, 0.7628], ["O", 0.2579, 0.2325, 0.7505], ["Al", 0.2972, 0.3217, 0.6103], ["O", 0.2055, 0.4724, 0.472], ["O", 0.7673, 0.8164, 0.447], ["O", 0.0189, 0.8621, 0.4882], ["Al", 0.3815, 0.2577, 0.366], ["H", 0.7208, 0.3229, 0.2127], ["H", 0.2581, 0.4927, 0.2305], ["H", 0.7117, 0.7037, 0.2754], ["H", 0.0752, 0.6583, 0.2283], ["H", 0.0005, 0.3635, 0.8266], ["H", 0.7901, 0.5391, 0.9094], ["H", 0.5422, 0.2053, 0.8991], ["H", 0.033, 0.6202, 0.879]]}, "structure_after_r2scan": {"lattice_angstrom": [[10.97, 0.0, 0.0], [-5.485, 9.5, 0.0], [0.0, 0.0, 25.288]], "sites_fractional": [["W", 0.1866, 0.7401, 0.0698], ["S", 0.854, 0.4081, 0.0076], ["S", 0.852, 0.4054, 0.1311], ["W", 0.3526, 0.0733, 0.0694], ["S", 0.0195, 0.7406, 0.0082], ["S", 0.0203, 0.7404, 0.1322], ["W", 0.1867, 0.2401, 0.0695], ["S", 0.8533, 0.9067, 0.0082], ["S", 0.8536, 0.908, 0.1326], ["W", 0.354, 0.5738, 0.069], ["S", 0.0198, 0.2399, 0.0075], ["S", 0.0205, 0.2403, 0.1317], ["W", 0.5195, 0.9069, 0.0696], ["S", 0.1863, 0.5737, 0.0073], ["S", 0.1885, 0.5732, 0.131], ["W", 0.5201, 0.4073, 0.0694], ["S", 0.1851, 0.0726, 0.0076], ["S", 0.1873, 0.0742, 0.1319], ["W", 0.6867, 0.7413, 0.0707], ["S", 0.3535, 0.4065, 0.0071], ["S", 0.3534, 0.4073, 0.1315], ["W", 0.8532, 0.0736, 0.0698], ["S", 0.5214, 0.7411, 0.0076], ["S", 0.5186, 0.7405, 0.132], ["W", 0.6859, 0.2402, 0.0689], ["S", 0.3526, 0.9064, 0.0074], ["S", 0.3531, 0.9072, 0.1318], ["W", 0.8531, 0.5739, 0.0702], ["S", 0.5188, 0.2399, 0.0071], ["S", 0.5192, 0.2401, 0.1311], ["W", 0.0198, 0.9071, 0.0704], ["S", 0.6872, 0.5767, 0.0089], ["S", 0.6859, 0.5731, 0.1325], ["W", 0.0201, 0.4069, 0.0696], ["S", 0.6865, 0.0732, 0.0073], ["S", 0.6861, 0.0741, 0.1314], ["O", 0.1592, 0.8363, 0.5732], ["O", 0.6706, 0.8783, 0.6353], ["O", 0.5479, 0.0181, 0.3914], ["O", 0.4962, 0.5535, 0.4595], ["Al", 0.7562, 0.8399, 0.5889], ["Al", 0.3966, 0.5349, 0.3075], ["Al", 0.6077, 0.2086, 0.3687], ["O", 0.8206, 0.0746, 0.4308], ["Al", 0.2978, 0.1109, 0.7064], ["O", 0.4742, 0.2196, 0.683], ["O", 0.235, 0.4756, 0.2673], ["Al", 0.8904, 0.1447, 0.5572], ["Al", 0.5627, 0.403, 0.6696], ["O", 0.5334, 0.6754, 0.2748], ["O", 0.4795, 0.4245, 0.6114], ["O", 0.8417, 0.6354, 0.5492], ["Al", 0.0932, 0.0852, 0.8497], ["O", 0.7648, 0.0141, 0.2674], ["O", 0.7279, 0.4924, 0.7055], ["Al", 0.3856, 0.949, 0.3317], ["O", 0.9932, 0.9105, 0.8319], ["Al", 0.2301, 0.2177, 0.4805], ["O", 0.1863, 0.3855, 0.6204], ["Al", 0.6606, 0.548, 0.7621], ["O", 0.9283, 0.3702, 0.4203], ["O", 0.3019, 0.3074, 0.4202], ["O", 0.9523, 0.1383, 0.6225], ["Al", 0.6469, 0.5009, 0.3262], ["O", 0.9556, 0.9059, 0.3642], ["O", 0.4839, 0.9123, 0.2891], ["Al", 0.133, 0.7187, 0.3606], ["O", 0.5302, 0.197, 0.8614], ["O", 0.2915, 0.8401, 0.4941], ["O", 0.785, 0.5019, 0.449], ["Al", 0.0786, 0.1988, 0.7541], ["O", 0.4125, 0.0873, 0.7646], ["O", 0.4994, 0.4756, 0.7187], ["O", 0.2721, 0.6107, 0.5632], ["O", 0.7517, 0.4783, 0.8062], ["Al", 0.1925, 0.9207, 0.5098], ["Al", 0.6428, 0.5094, 0.5652], ["Al", 0.9048, 0.8541, 0.7668], ["O", 0.7324, 0.1407, 0.5581], ["O", 0.9686, 0.509, 0.7235], ["Al", 0.5567, 0.9363, 0.6508], ["O", 0.182, 0.8573, 0.3113], ["O", 0.5396, 0.8352, 0.4605], ["Al", 0.3247, 0.8843, 0.7505], ["O", 0.2124, 0.9168, 0.7046], ["Al", 0.3329, 0.4857, 0.4264], ["Al", 0.7028, 0.2553, 0.6046], ["O", 0.2131, 0.6928, 0.7412], ["O", 0.523, 0.2798, 0.4183], ["O", 0.06, 0.0953, 0.4563], ["Al", 0.4211, 0.9055, 0.4436], ["Al", 0.774, 0.7677, 0.3722], ["Al", 0.8381, 0.4021, 0.7736], ["O", 0.674, 0.8516, 0.3556], ["O", 0.8489, 0.9722, 0.5364], ["O", 0.204, 0.1032, 0.3549], ["Al", 0.5675, 0.1365, 0.7177], ["O", 0.9953, 0.6781, 0.4048], ["O", 0.2036, 0.1403, 0.6469], ["Al", 0.0704, 0.796, 0.829], ["O", 0.9937, 0.4253, 0.8102], ["Al", 0.9281, 0.6461, 0.4816], ["O", 0.5178, 0.0677, 0.4825], ["Al", 0.0132, 0.0315, 0.653], ["Al", 0.0593, 0.4607, 0.2766], ["O", 0.4813, 0.9342, 0.7137], ["O", 0.6646, 0.2396, 0.2397], ["O", 0.3335, 0.5549, 0.3666], ["Al", 0.8837, 0.2138, 0.3868], ["O", 0.9238, 0.8686, 0.6171], ["O", 0.0072, 0.6752, 0.8789], ["Al", 0.0549, 0.0854, 0.3867], ["O", 0.0005, 0.1825, 0.3488], ["O", 0.6837, 0.4411, 0.914], ["Al", 0.0167, 0.3124, 0.6493], ["O", 0.7164, 0.2376, 0.754], ["Al", 0.8588, 0.4882, 0.6646], ["Al", 0.0302, 0.4349, 0.479], ["O", 0.7786, 0.6715, 0.3018], ["Al", 0.9538, 0.1167, 0.2793], ["O", 0.2562, 0.1231, 0.8661], ["Al", 0.0962, 0.9561, 0.3119], ["O", 0.9476, 0.2755, 0.2629], ["O", 0.0404, 0.0283, 0.264], ["Al", 0.8832, 0.4949, 0.3885], ["O", 0.6414, 0.6881, 0.5501], ["O", 0.0455, 0.3143, 0.7168], ["O", 0.9827, 0.0143, 0.7237], ["O", 0.0297, 0.5466, 0.2258], ["O", 0.0411, 0.5403, 0.3357], ["O", 0.4484, 0.8955, 0.5887], ["O", 0.0072, 0.3134, 0.5321], ["O", 0.0351, 0.5822, 0.5025], ["O", 0.7068, 0.424, 0.6146], ["O", 0.5344, 0.1874, 0.5671], ["O", 0.7535, 0.1935, 0.3418], ["O", 0.7337, 0.7287, 0.7659], ["O", 0.0308, 0.1805, 0.8202], ["O", 0.8893, 0.359, 0.6316], ["O", 0.2581, 0.8877, 0.8201], ["O", 0.257, 0.4646, 0.7773], ["O", 0.9881, 0.6656, 0.6497], ["O", 0.3023, 0.8276, 0.3883], ["Al", 0.4925, 0.2122, 0.5001], ["O", 0.66, 0.5861, 0.3858], ["Al", 0.6136, 0.3911, 0.852], ["O", 0.639, 0.1233, 0.6538], ["O", 0.4572, 0.4022, 0.3204], ["Al", 0.9794, 0.7492, 0.5928], ["Al", 0.3724, 0.405, 0.7688], ["Al", 0.1268, 0.4977, 0.7551], ["Al", 0.756, 0.1743, 0.2715], ["Al", 0.3613, 0.0759, 0.8316], ["Al", 0.6023, 0.8532, 0.2907], ["O", 0.297, 0.1046, 0.4966], ["O", 0.7254, 0.4024, 0.3474], ["Al", 0.2799, 0.7663, 0.559], ["Al", 0.0779, 0.719, 0.7118], ["Al", 0.6094, 0.4692, 0.443], ["Al", 0.6583, 0.9458, 0.4086], ["Al", 0.5501, 0.0416, 0.5479], ["Al", 0.1984, 0.4351, 0.5491], ["O", 0.2554, 0.3035, 0.5408], ["Al", 0.5998, 0.7208, 0.4847], ["O", 0.5055, 0.4342, 0.8153], ["Al", 0.915, 0.9334, 0.4792], ["O", 0.4451, 0.1358, 0.3339], ["O", 0.5667, 0.3972, 0.5095], ["O", 0.9951, 0.7548, 0.7638], ["O", 0.2519, 0.2181, 0.7498], ["Al", 0.294, 0.3072, 0.6105], ["O", 0.2024, 0.4593, 0.4722], ["O", 0.7649, 0.8011, 0.4471], ["O", 0.0158, 0.8467, 0.4892], ["Al", 0.3781, 0.244, 0.3651], ["H", 0.7168, 0.3123, 0.2141], ["H", 0.2563, 0.4891, 0.2298], ["H", 0.7603, 0.7043, 0.2689], ["H", 0.0588, 0.6445, 0.2296], ["H", 0.9974, 0.3484, 0.8278], ["H", 0.7762, 0.5239, 0.913], ["H", 0.5437, 0.1871, 0.8987], ["H", 0.0263, 0.5988, 0.8784]]}, "definitions": "The barrier for holes is the channel's valence edge less the insulator's, and that for electrons is the insulator's conduction edge less the channel's. By our own rule, the glass's valence edge passes over one filled level for every 20 anions, which in oxides usually puts it 0.2 to 0.7 eV under the highest, and with nitrogen can put it further. Its conduction edge passes over up to as many empty levels that are spread over fewer than ten atoms.", "run_times": ["r²SCAN and HSE06 on the channel in our DFT code, 2 runs (3 to 12 atoms): 22 to 28 s each on 16 vCPUs (AMD EPYC, Intel Xeon).", "melt, quench and vibrations of the glass with PET-MAD, 6 runs (125 atoms): 1,840 to 2,189 s each on 4 vCPUs (Intel Xeon).", "r²SCAN relaxation of the glass in our DFT code, 6 runs (125 atoms): 111 to 282 s each on 16 vCPUs (AMD EPYC, Intel Xeon).", "levels of the glass in our DFT code, once with HSE06 and twice with dielectric-dependent PBE0, 6 runs (125 atoms): 141 to 354 s each on 16 vCPUs (AMD EPYC, Intel Xeon).", "melt and quench of the film with PET-MAD, 16 runs (147 atoms): 1,291 to 2,036 s each on 4 vCPUs (AMD EPYC, Intel Xeon).", "relaxation of the sheet on the film with PET-MAD and D3, 16 runs (183 atoms): 324 to 704 s each on 4 vCPUs (AMD EPYC, Intel Xeon).", "r²SCAN+rVV10 relaxation of the stack in our DFT code, 16 runs (183 atoms): 49 to 103 s each on 16 vCPUs (AMD EPYC, Intel Xeon)."]}